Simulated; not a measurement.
{"material": "amorphous Sc₀.₆Ga₀.₄O₁.₅ on 4H-SiC", "family": "amorphous insulators on GaN and silicon carbide", "design": {"channel": "4H-SiC", "host": "Sc", "guest": "Ga", "share": 0.4, "nitrogen": 0}, "what": "one cell of amorphous Sc₀.₆Ga₀.₄O₁.₅", "formula": "Ga18Sc28O69", "method": "Quenched from the melt with the learned potential PET-MAD, which also gave the vibrations, and relaxed with its cell in r²SCAN (our DFT code). The gap with vibrations is from one snapshot, so its difference from the gap at rest is noisy. A gap is at Γ. It passes over one filled level for every 20 anions, and up to as many empty ones that are spread over fewer than ten atoms. The optical permittivity is from r²SCAN in VASP.", "check_against_measurements": {"summary": "Barriers for holes were compared with 18 photoemission values from three groups, mostly of simple oxides on GaN. A change of insulator within one group's values was 0.63 eV off, against 1.03 eV for predicting no change, but among the metal oxides alone it was hardly better than predicting no change. Barriers for electrons failed the same check (1.6 eV off, no better than no change), and oxynitrides, the interface's own dipole and the other properties are unchecked.", "properties": {"barrier for holes": {"bar": "missed, with an error in a change of 0.63 eV, where 0.5 was allowed and predicting no change gives 1.03", "least_change_taken_as_resolved": "0.65 eV"}}, "failed": {"barrier for electrons": "an error in a change of 1.63 eV, against a bar of 0.50 and 1.60 for predicting no change"}}, "known_limit": "Against 12 measured cases on GaN and SiC, ten of this method's conduction edges were within about 0.8 eV, as often high as low. MgO's was about 3 eV too low, and that of an oxide of Al and Ti 1.5 eV too high. So a change in the barrier for electrons between insulators was no better than predicting none.", "caveats": ["By our own rule, a cell is partly crystallised if its cations' strongest Bragg peak is over half a perfect crystal's. Glassy ones have 0.15 to 0.4 of it, and some lie between.", "The hybrid's gaps of these glasses can miss those of real films by about 2 eV either way. Silica's is 9.9 eV against a measured 8.9 (Afanas'ev and Stesmans, 2000), and MgO's barriers on GaN are 2.3 eV for holes and 0.1 for electrons, against a measured 1.2 and 2.8 (Supardan and colleagues, 2019)."], "quench_ps": 14.4, "partly_crystallised": false, "density_g_cm3": 4.158, "optical_permittivity_zz": 3.825, "gap_ev": {"r2scan": 3.684, "hse06": 4.763, "dielectric_dependent_pbe0": 5.613, "dielectric_dependent_pbe0_with_vibrations": 5.307}, "cations": {"Ga": {"anions_around": 4.278, "median_bond_angstrom": 1.874}, "Sc": {"anions_around": 5.929, "median_bond_angstrom": 2.106}}, "largest_force_left_ev_angstrom": 0.025, "structure_from_learned_potential": {"lattice_angstrom": [[11.325, 0.0, 0.0], [0.0, 11.325, 0.0], [0.0, 0.0, 11.325]], "sites_fractional": [["O", 0.1439, 0.9136, 0.8369], ["Ga", 0.6831, 0.9533, 0.1654], ["O", 0.7994, 0.9462, 0.5696], ["O", 0.283, 0.1273, 0.7673], ["Sc", 0.198, 0.4717, 0.7348], ["O", 0.1806, 0.503, 0.9143], ["Sc", 0.0121, 0.5919, 0.9096], ["Sc", 0.5644, 0.5228, 0.0487], ["Sc", 0.5097, 0.4894, 0.7788], ["O", 0.7183, 0.2517, 0.2452], ["O", 0.8048, 0.4758, 0.5465], ["Ga", 0.8615, 0.2267, 0.3303], ["O", 0.0163, 0.4777, 0.7452], ["Sc", 0.7982, 0.4293, 0.9479], ["O", 0.9627, 0.4491, 0.9993], ["Sc", 0.3818, 0.6309, 0.3218], ["Ga", 0.4963, 0.7506, 0.8636], ["Sc", 0.2946, 0.5874, 0.0538], ["O", 0.1255, 0.7228, 0.002], ["Sc", 0.1802, 0.1511, 0.6279], ["O", 0.5234, 0.3175, 0.1123], ["O", 0.0477, 0.899, 0.5418], ["O", 0.8202, 0.5616, 0.8217], ["O", 0.7366, 0.0706, 0.8085], ["O", 0.0698, 0.2369, 0.8669], ["Sc", 0.6304, 0.1069, 0.4617], ["O", 0.5999, 0.4381, 0.6336], ["O", 0.1992, 0.6962, 0.7417], ["Sc", 0.0672, 0.8103, 0.6966], ["O", 0.0799, 0.3176, 0.1639], ["O", 0.3039, 0.2546, 0.2962], ["Sc", 0.0096, 0.0124, 0.1848], ["O", 0.826, 0.3149, 0.7366], ["O", 0.9576, 0.7542, 0.817], ["O", 0.6258, 0.0758, 0.0422], ["O", 0.0975, 0.4466, 0.3961], ["O", 0.3083, 0.734, 0.1818], ["Ga", 0.654, 0.8079, 0.3483], ["Sc", 0.2398, 0.3882, 0.4793], ["O", 0.2748, 0.2673, 0.0193], ["O", 0.3619, 0.7348, 0.9514], ["Sc", 0.769, 0.7267, 0.8818], ["Sc", 0.1079, 0.3555, 0.9888], ["O", 0.1852, 0.7083, 0.3881], ["Ga", 0.0424, 0.4584, 0.2411], ["Ga", 0.3451, 0.1403, 0.4077], ["Sc", 0.6721, 0.2317, 0.8171], ["O", 0.1653, 0.9081, 0.2553], ["O", 0.4597, 0.6567, 0.7363], ["O", 0.1651, 0.5472, 0.1671], ["O", 0.3193, 0.8437, 0.549], ["Ga", 0.9927, 0.287, 0.7292], ["O", 0.3713, 0.9858, 0.352], ["O", 0.4966, 0.2136, 0.871], ["Sc", 0.1919, 0.9058, 0.4289], ["Ga", 0.4499, 0.8905, 0.4642], ["O", 0.5488, 0.9743, 0.5596], ["O", 0.3656, 0.3947, 0.7334], ["O", 0.8949, 0.3855, 0.2978], ["O", 0.492, 0.7881, 0.3411], ["Ga", 0.7439, 0.4211, 0.2559], ["Ga", 0.2261, 0.781, 0.8844], ["O", 0.7302, 0.7824, 0.2077], ["Ga", 0.6598, 0.2244, 0.0969], ["Sc", 0.4711, 0.3563, 0.294], ["O", 0.1371, 0.3257, 0.6362], ["O", 0.3642, 0.4599, 0.3813], ["O", 0.6088, 0.2029, 0.6428], ["O", 0.4431, 0.5441, 0.1762], ["Sc", 0.0648, 0.606, 0.4557], ["O", 0.9987, 0.1399, 0.6459], ["Sc", 0.3577, 0.9035, 0.1814], ["O", 0.5073, 0.1999, 0.3853], ["Sc", 0.9823, 0.8467, 0.9713], ["Ga", 0.4964, 0.9892, 0.982], ["O", 0.7731, 0.248, 0.9788], ["Sc", 0.6589, 0.9528, 0.708], ["O", 0.7853, 0.2112, 0.4805], ["O", 0.8245, 0.0374, 0.1484], ["O", 0.9982, 0.0215, 0.9852], ["Sc", 0.6226, 0.5548, 0.502], ["O", 0.3375, 0.9958, 0.0141], ["Ga", 0.8823, 0.5379, 0.6735], ["Ga", 0.2129, 0.2258, 0.1715], ["O", 0.8841, 0.6717, 0.0198], ["Ga", 0.8712, 0.7112, 0.1759], ["O", 0.417, 0.4786, 0.9531], ["Ga", 0.7313, 0.3297, 0.5948], ["O", 0.943, 0.68, 0.5904], ["O", 0.6206, 0.4593, 0.3518], ["O", 0.9701, 0.6241, 0.2785], ["O", 0.1918, 0.0789, 0.4662], ["Sc", 0.1284, 0.733, 0.2086], ["O", 0.1528, 0.0922, 0.1154], ["O", 0.5342, 0.9081, 0.8429], ["Sc", 0.9395, 0.043, 0.518], ["O", 0.8034, 0.884, 0.954], ["O", 0.215, 0.5462, 0.57], ["O", 0.6082, 0.6626, 0.9415], ["O", 0.3322, 0.2345, 0.5458], ["Sc", 0.1835, 0.0792, 0.9291], ["O", 0.9787, 0.8365, 0.1581], ["O", 0.716, 0.7139, 0.4641], ["Ga", 0.4233, 0.3139, 0.9764], ["O", 0.9595, 0.1008, 0.3435], ["O", 0.6617, 0.9734, 0.3352], ["Ga", 0.8086, 0.7823, 0.5801], ["O", 0.7282, 0.4826, 0.1092], ["O", 0.6278, 0.4131, 0.8908], ["O", 0.4627, 0.6298, 0.4941], ["Sc", 0.4197, 0.227, 0.7037], ["O", 0.7158, 0.7816, 0.7159], ["Sc", 0.8245, 0.0585, 0.9681], ["Sc", 0.3389, 0.6779, 0.607], ["O", 0.5288, 0.8971, 0.1197]]}, "structure_after_r2scan": {"lattice_angstrom": [[11.329, 0.075, 0.052], [0.075, 11.337, 0.011], [0.052, 0.011, 11.25]], "sites_fractional": [["O", 0.146, 0.9141, 0.8336], ["Ga", 0.6869, 0.95, 0.1601], ["O", 0.7988, 0.9483, 0.5657], ["O", 0.2838, 0.125, 0.7709], ["Sc", 0.1985, 0.4673, 0.7341], ["O", 0.1792, 0.5017, 0.9138], ["Sc", 0.0121, 0.5915, 0.9083], ["Sc", 0.5649, 0.5224, 0.0471], ["Sc", 0.5084, 0.4881, 0.7775], ["O", 0.7206, 0.2536, 0.2466], ["O", 0.8038, 0.4777, 0.5476], ["Ga", 0.8634, 0.231, 0.3316], ["O", 0.0151, 0.4769, 0.7432], ["Sc", 0.7992, 0.4254, 0.9416], ["O", 0.9613, 0.4492, 0.9974], ["Sc", 0.38, 0.6304, 0.3213], ["Ga", 0.4966, 0.7518, 0.8605], ["Sc", 0.2943, 0.5857, 0.0519], ["O", 0.1264, 0.7226, 0.0017], ["Sc", 0.1806, 0.1481, 0.6309], ["O", 0.5261, 0.3167, 0.1129], ["O", 0.0472, 0.9003, 0.5412], ["O", 0.8195, 0.5645, 0.822], ["O", 0.7393, 0.069, 0.8087], ["O", 0.0715, 0.2375, 0.8677], ["Sc", 0.6313, 0.1067, 0.4571], ["O", 0.5986, 0.4347, 0.6305], ["O", 0.1961, 0.6947, 0.7407], ["Sc", 0.066, 0.8121, 0.697], ["O", 0.076, 0.3181, 0.1678], ["O", 0.298, 0.2592, 0.3038], ["Sc", 0.0106, 0.0132, 0.1851], ["O", 0.8252, 0.3159, 0.7396], ["O", 0.9563, 0.7562, 0.8181], ["O", 0.6267, 0.075, 0.0423], ["O", 0.097, 0.4462, 0.3986], ["O", 0.3083, 0.7322, 0.1788], ["Ga", 0.6499, 0.8088, 0.3463], ["Sc", 0.2406, 0.3837, 0.4774], ["O", 0.2762, 0.2739, 0.0272], ["O", 0.3616, 0.7342, 0.9481], ["Sc", 0.7678, 0.7294, 0.8845], ["Sc", 0.1077, 0.3549, 0.9918], ["O", 0.1893, 0.7074, 0.3886], ["Ga", 0.0412, 0.4602, 0.2439], ["Ga", 0.3453, 0.1398, 0.4079], ["Sc", 0.671, 0.2293, 0.8181], ["O", 0.1658, 0.9077, 0.254], ["O", 0.4611, 0.6564, 0.7333], ["O", 0.1662, 0.5452, 0.1677], ["O", 0.3188, 0.8439, 0.5495], ["Ga", 0.9929, 0.2878, 0.73], ["O", 0.3704, 0.987, 0.3504], ["O", 0.496, 0.2106, 0.874], ["Sc", 0.1919, 0.9065, 0.4282], ["Ga", 0.4484, 0.8917, 0.4639], ["O", 0.5469, 0.9766, 0.5565], ["O", 0.3662, 0.3921, 0.7328], ["O", 0.8929, 0.3898, 0.2999], ["O", 0.4879, 0.7898, 0.3377], ["Ga", 0.743, 0.4227, 0.253], ["Ga", 0.226, 0.7804, 0.8819], ["O", 0.7302, 0.781, 0.2071], ["Ga", 0.6619, 0.2213, 0.1], ["Sc", 0.471, 0.3581, 0.2934], ["O", 0.138, 0.3232, 0.6353], ["O", 0.3647, 0.4607, 0.3833], ["O", 0.6081, 0.1981, 0.6459], ["O", 0.4421, 0.5415, 0.1754], ["Sc", 0.0693, 0.6055, 0.4599], ["O", 0.9987, 0.1401, 0.6485], ["Sc", 0.3613, 0.8997, 0.1806], ["O", 0.5065, 0.1995, 0.3819], ["Sc", 0.9809, 0.8441, 0.9749], ["Ga", 0.498, 0.9909, 0.9811], ["O", 0.7735, 0.2459, 0.9792], ["Sc", 0.6583, 0.9576, 0.7055], ["O", 0.7849, 0.2131, 0.482], ["O", 0.8256, 0.0396, 0.149], ["O", 0.0008, 0.0182, 0.9863], ["Sc", 0.6222, 0.5556, 0.5007], ["O", 0.339, 0.9968, 0.0158], ["Ga", 0.8817, 0.5407, 0.6725], ["Ga", 0.211, 0.2275, 0.1767], ["O", 0.8864, 0.6735, 0.0208], ["Ga", 0.8726, 0.7105, 0.1783], ["O", 0.4176, 0.4775, 0.9517], ["Ga", 0.7323, 0.3311, 0.5958], ["O", 0.9422, 0.6818, 0.5893], ["O", 0.6188, 0.4612, 0.3497], ["O", 0.9727, 0.6249, 0.2807], ["O", 0.1903, 0.0792, 0.4672], ["Sc", 0.1293, 0.7327, 0.2089], ["O", 0.1516, 0.0967, 0.1157], ["O", 0.5342, 0.9091, 0.8406], ["Sc", 0.9397, 0.0458, 0.5185], ["O", 0.8009, 0.885, 0.9621], ["O", 0.2157, 0.5438, 0.5698], ["O", 0.6072, 0.6625, 0.9396], ["O", 0.3335, 0.2291, 0.5485], ["Sc", 0.1844, 0.0759, 0.9303], ["O", 0.978, 0.8361, 0.1623], ["O", 0.712, 0.7161, 0.4646], ["Ga", 0.4243, 0.3136, 0.9793], ["O", 0.9602, 0.1034, 0.344], ["O", 0.6599, 0.973, 0.3309], ["Ga", 0.8068, 0.7842, 0.5777], ["O", 0.7285, 0.4826, 0.1049], ["O", 0.6276, 0.4113, 0.8883], ["O", 0.4624, 0.6301, 0.4915], ["Sc", 0.4206, 0.2228, 0.7054], ["O", 0.7171, 0.7859, 0.7167], ["Sc", 0.828, 0.0597, 0.9679], ["Sc", 0.3377, 0.6767, 0.6058], ["O", 0.5311, 0.8946, 0.1159]]}, "run_times": ["r²SCAN and HSE06 on the channel's crystal in our DFT code (8 atoms): 8 s on 16 vCPUs (Intel Xeon).", "melt, quench and vibrations of the glass with PET-MAD, 6 runs (115 atoms): 1,354 to 2,599 s each on 4 vCPUs (AMD EPYC, Intel Xeon).", "r²SCAN relaxation of the glass in our DFT code, 6 runs (115 atoms): 100 to 635 s each on 16 vCPUs (AMD EPYC, Intel Xeon).", "levels of the glass in our DFT code, once with HSE06 and twice with dielectric-dependent PBE0, 6 runs (115 atoms): 388 to 642 s each on 16 vCPUs (AMD EPYC).", "melt and quench of the insulator on the channel with PET-MAD, 10 runs (285 atoms): 927 to 1,971 s each on 16 vCPUs (AMD EPYC, Intel Xeon).", "r²SCAN relaxation of the stack in our DFT code, 10 runs (381 atoms): 204 to 330 s each on 16 vCPUs (AMD EPYC, Intel Xeon)."]}